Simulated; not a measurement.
{"formula": "TiVSi2As2", "space_group": "P4mm", "property": "plasma frequency and Fermi velocity", "method": {"name": "r²SCAN", "program": "The DFT code and BoltzTraP2 26.3.1", "known_error": "In our tests on 28 metals, its plasma frequencies missed the measured ones by 13% in the median and were mostly too high, most of all in the magnets Fe and FeSn, at 1.7 and 2.6 times the measured."}, "notes": ["BoltzTraP2 interpolated the bands from 216 irreducible k-points. The sums over the Fermi surface are at 300 K, without spin–orbit coupling. The plasma frequency is Drude's, unscreened. All electrons are taken to have one mean free path λ, which isn't calculated. Correlations that make electrons heavier are left out."], "values": {"plasma_frequency_eV": 3.15, "rms_fermi_velocity_1e5_m_per_s": 3.86, "resistivity_times_mean_free_path_1e-16_ohm_m2": 19.9, "lowest_plasma_frequency_eV": 1.86, "highest_plasma_frequency_eV": 3.62, "resistivity_times_mean_free_path_along_best_axis_1e-16_ohm_m2": 15.2, "resistivity_times_mean_free_path_along_worst_axis_1e-16_ohm_m2": 53.3}, "structure": {"cell": {"a": 3.424, "c": 7.658}, "sites": [["Ti", "1a", 0, 0, 0], ["V", "1b", 0.5, 0.5, 0.487], ["Si", "2c", 0.5, 0, 0.735], ["As", "1a", 0, 0, 0.3594], ["As", "1b", 0.5, 0.5, 0.1326]], "relaxed_in": "r²SCAN", "starting_structure": "a calculated one from the Open Quantum Materials Database"}, "ground_state": {"method": "r²SCAN", "program": "dft", "energy_above_hull_meV_per_atom": 59, "magnetic_order": "none"}, "notes_on_the_results": {"notes": ["The plasma frequency is 3.62 eV in the ab plane and 1.86 along c, with a root mean square of 3.15. On their own k-mesh, these sums have 0.38 states per eV and atom at the Fermi level.", "The resistivity times λ is 15.2 × 10⁻¹⁶ Ω m² in the ab plane and 53.3 along c, with a harmonic mean of 19.9."]}, "run_times": {"this_property": ["r²SCAN single point with band energies, 3 runs (6 atoms, 486 k-points): from 12 s (bands at 90 k-points) to 27 s (bands at 320 k-points) on 4 vCPUs (AMD EPYC), summing to 58 s.", "BoltzTraP2, band interpolation and Boltzmann transport, 2 runs (6 atoms, 4 bands): 3 s (90 irreducible k-points) and 4 s (216 irreducible k-points) on 4 vCPUs (AMD EPYC).", "Together these used 4.3 vCPU-minutes."]}}